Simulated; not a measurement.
{"formula": "KInF3", "space_group": "C2/m", "property": "refractive index and optical absorption", "method": {"name": "r²SCAN by independent particles, moved to HSE06's gap, without excitons, local fields, phonons or spin–orbit coupling", "program": "dft", "known_error": "In our tests on 54 crystals with direct gaps over 1.2 eV, it missed the refractive index measured below the gap by 3% on average, while Abbe numbers were about a quarter too high, and absorption near the edge was often only half the measured."}, "notes": ["The onsets share the error of HSE06's gap. In our tests on 31 oxides and halides of Zn, Cd, Ga, In, Ge, Sn or Sb, HSE06's gap was nearly always narrower than the measured one, by 0.55 eV on average.", "Coordinates of k are in the reciprocal axes of the conventional cell.", "The remaining notes are on the crystal's structure and ground state.", "The gap of a halide in r²SCAN is typically 25 to 35% too narrow, by our tests."], "values": {"refractive_index_at_long_wavelengths": 1.57, "electronic_permittivity": 2.46, "refractive_index_at_589_nm": 1.6, "refractive_index_at_589_nm_by_polarisation": {"at 23° from a": 1.56, "along b": 1.58, "at 29° from c": 1.66}, "birefringence_at_long_wavelengths": 0.075, "birefringence_at_589_nm": 0.1, "abbe_number": 25, "onset_of_direct_absorption_at_1_per_μm_eV": 4.43, "onset_above_band_gap_eV": 0.55, "onset_of_direct_absorption_at_10_per_μm_eV": 4.47, "direct_absorption_at_589_nm_per_μm": 0, "efficiency_of_an_ideal_solar_cell_0.5_μm_thick_by_direct_absorption_percent": 0.0}, "structure": {"cell": {"a": 15.802, "b": 4.309, "c": 5.461, "beta": 96.04}, "sites": [["K", "4i", 0.1603, 0, 0.2985], ["In", "4i", 0.449, 0, 0.283], ["F", "4i", 0.0713, 0, 0.7805], ["F", "4i", 0.3226, 0, 0.373], ["F", "4i", 0.4183, 0, 0.9027]], "relaxed_in": "r²SCAN", "starting_structure": "a calculated one from the Alexandria database"}, "ground_state": {"method": "r²SCAN", "program": "dft", "energy_above_hull_meV_per_atom": 23, "magnetic_order": "none"}, "notes_on_the_results": {"notes": ["Every transition is moved up by 0.74 eV, which makes the least direct gap 4.43 eV, as in HSE06. The band gap in HSE06 is 3.89 eV, and without phonons nothing is absorbed between the two.", "The transition across r²SCAN's least direct gap, at the zone-boundary point k = (0, 0, 0.5), is allowed: its Kane energy 2|p|²/m is 2.62 eV, as a mean over polarisations.", "Some polarisation reaches 1 per μm at 4.43 eV, and at 5.38 eV all of them do, a spread of 0.94 eV. The first polarisation lies at 16° from c and the last along b, 90° apart.", "Up to 11 eV, the mean ε₂, smoothed by 0.1 eV, has peaks of 2.9 at 5.7 eV, 1.7 at 7.2 eV and 1.3 at 8.8 eV."]}, "run_times": {"this_property": ["HSE06 single point with band energies (10 atoms, 36 k-points, bands at 3 k-points): 6 s on 16 vCPUs (AMD EPYC).", "r²SCAN single point with independent-particle optics (10 atoms, 100 k-points, 80 bands, k·p interpolation between the k-points): 49 s on 4 vCPUs (Intel Xeon).", "r²SCAN single point with independent-particle optics (10 atoms, 100 k-points, 1 k-point for the optics, 21 empty bands): 17 s on 4 vCPUs (Intel Xeon).", "Together these used 6.0 vCPU-minutes."]}}